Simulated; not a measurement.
{"formula": "MoCrPt6", "space_group": "P4/mmm", "property": "plasma frequency and Fermi velocity", "method": {"name": "r²SCAN", "program": "The DFT code and BoltzTraP2 26.3.1", "known_error": "In our tests on 28 metals, its plasma frequencies missed the measured ones by 13% in the median and were mostly too high, most of all in the magnets Fe and FeSn, at 1.7 and 2.6 times the measured."}, "notes": ["BoltzTraP2 interpolated the bands from 1085 irreducible k-points. The sums over the Fermi surface are at 300 K, without spin–orbit coupling. The plasma frequency is Drude's, unscreened. All electrons are taken to have one mean free path λ, which isn't calculated. Correlations that make electrons heavier are left out.", "These are the figures of the magnetic order that is given, and can change much with that order.", "The remaining notes are on the crystal's structure and ground state.", "r²SCAN puts the magnetic metals Cr, Fe and Co too low in energy beside many of their compounds, so one that has been made can seem unstable, most of all where that element is among its competing phases.", "r²SCAN can give a metal moments that are too large, or that the real one lacks, and can choose the wrong order."], "structure": {"cell": {"a": 3.919, "c": 7.868}, "sites": [["Mo", "1a", 0, 0, 0], ["Cr", "1b", 0, 0, 0.5], ["Pt", "1c", 0.5, 0.5, 0], ["Pt", "1d", 0.5, 0.5, 0.5], ["Pt", "4i", 0, 0.5, 0.2461]], "relaxed_in": "r²SCAN", "starting_structure": "a calculated one from the Alexandria database"}, "values": {"plasma_frequency_eV": 3.89, "rms_fermi_velocity_1e5_m_per_s": 3.55, "resistivity_times_mean_free_path_1e-16_ohm_m2": 12.9, "lowest_plasma_frequency_eV": 2.85, "highest_plasma_frequency_eV": 4.31, "resistivity_times_mean_free_path_along_best_axis_1e-16_ohm_m2": 10.6, "resistivity_times_mean_free_path_along_worst_axis_1e-16_ohm_m2": 22.9, "spin_polarisation_of_current_percent": 40}, "ground_state": {"method": "r²SCAN", "program": "dft", "energy_above_hull_meV_per_atom": 25, "magnetic_order": "ferromagnetic"}, "notes_on_the_results": {"notes": ["The plasma frequency is 4.31 eV in the ab plane and 2.85 along c, with a root mean square of 3.89.", "The resistivity times λ is 10.6 × 10⁻¹⁶ Ω m² in the ab plane and 22.9 along c, with a harmonic mean of 12.9.", "The mean plasma frequency is 3.25 eV for the majority spin and 2.14 eV for the minority spin, which add in squares. In these sums the two spins have 0.52 and 0.18 states per eV and atom, with root-mean-square velocities of 3.44 and 3.86 × 10⁵ m/s. With one relaxation time, the current's spin polarisation is 40%, in favour of the majority spin."]}, "run_times": {"this_property": ["r²SCAN single point with band energies, 9 runs (8 atoms, 784 k-points, spin-polarised): from 12 s (bands at 168 k-points) to 26 s (bands at 320 k-points) on 16 vCPUs (AMD EPYC), summing to 2.8 min.", "BoltzTraP2, band interpolation and Boltzmann transport, 4 runs (8 atoms, 18 bands): from 8 s (72 irreducible k-points) to 14 s (1,085 irreducible k-points) on 4 vCPUs (Intel Xeon), summing to 40 s.", "Together these used 47 vCPU-minutes."]}}